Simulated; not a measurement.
{"step": "SiCl4* → SiCl3* + Cl*", "covered_by": "tmm*, 2 in the cell, or 2.1 a nm²", "abbreviations": {"tmm": "trimethylenemethane, C4H6"}, "face": "CsCl-type RuSi(110)", "about": "Part of a network of reactions for the thermal atomic layer deposition of RuSi on itself. The slab was cut from the crystal at rev-vdW-DF2's lattice (a = 2.931 Å), and is 6.3 Å thick, with its lowest 50% of atoms held and Ru and Si outermost. In rev-vdW-DF2 it had the lowest surface energy of 8 endings of 5 low-index faces that aren't polar, each in its smallest cell, at chemical potentials midway between those of the film's equilibria with its two neighbouring solids. In rev-vdW-DF2's tests of this slab with Cl, CO and an adatom, a finer k-mesh than the energies' moved an energy of adsorption by up to 0.03 eV (1.5%), a wider cell (where the site was the same) by 0.02 eV (1.1%), and more held layers by 0.04 eV (2.2%), where the percentages are of those energies' mean size. The film is taken to be this form of the crystal, though it may grow in another, or be amorphous.", "method": "Plane-wave PAW DFT in our DFT code. rev-vdW-DF2 made the structures and vibrations, from starts that learned potentials proposed, and r²SCAN+rVV10, optB88-vdW and RPBE are single points on those structures. optB88-vdW is close kin to rev-vdW-DF2, so their agreement shows little. RPBE has no dispersion, so it binds large fragments too weakly, to the slab and to each other. A star marks what is adsorbed. Energies are electronic, with no zero-point energy unless they say so. PET-MAD ran with D3 dispersion. The slab is Ru32Si32, with its lowest 32 atoms held, in a cell of 0.97 nm² by 25 Å, with a dipole correction. Its k-mesh is 2×2 shifted for structures and 3×3 for energies, which are extrapolated from a Gaussian smearing of 0.2 eV. Each energy had a search for lower electronic states. rev-vdW-DF2's also tested for a magnet, and the other methods have spin only where it found one. In a bond or a structure the slab's atoms are marked (s) and the layer's (l), and z is from the slab's highest atom under the layer alone. Atoms count as bonded within 1.22 times the sum of their covalent radii plus 0.1 Å, and hollows of different stacking aren't told apart. Wavenumbers are with the slab held still, so by the reduced mass the stretch of a bond to one of its atoms is too low, by up to about half where that atom is much the lighter. The layer is held still too, so the stretch of a heavy atom's bond to one of its light atoms can be several times too low. The layer's copies are spectators, and whatever the equation names is added to them. Every structure has that same count, which stay whole on the slab but are arranged anew, and its energy is taken against the layer alone, as its own search arranged it, which needn't be the lowest way. What is added can squeeze the spectators into the rest of a small cell, which can cost more than on a wide face at this coverage. Only a metal atom that is added, bare or in a complex, may bond to spectators, and not if one of its ligands is their like. Any other bond to one counts as another species, and so as another step. Whether such a layer would form, or last at a process's temperature, isn't tested here. Each reactant and product is at its lowest found, in a cell of its own with the whole layer. But SiCl4* was sought by landing the free molecule, so a lower form may lie behind a barrier. A path may pass through such a form, and the values still count from the given one.", "the_layer_alone_in_rev-vdW-DF2": {"copies_by_their_bonds": {"C to 1 Ru (×2); C to 1 Si": 2}}, "search": "The learned potential PET-MAD began 18 scans and 40 guesses with the bonds half made, tried tops in 80 further arrangements of the spectators, and refined the lowest. DFT tried 1 of its lowest paths, and a lower one may exist. Moves between sites, of the spectators too, are taken to be faster than the step.", "known_errors": ["Against 15 barriers of small molecules on Ru, Rh, Ir and NiAl, derived from measurements (three are those of functionals that match molecular beams, one of them RPBE), the mean absolute error was 0.41 eV (46% of the mean size) in rev-vdW-DF2, 0.50 (55%) in r²SCAN+rVV10, 0.35 (39%) in optB88-vdW and 0.16 (18%) in RPBE. On average rev-vdW-DF2 put the 7 from the gas 0.56 eV (77%) too low, the 5 splittings on the surface 0.29 eV (31%) too low and the 3 recombinations 0.28 eV (22%) too high. In rev-vdW-DF2, 29 differences between them of over 0.2 eV (0.87 on average) were 58% off, and 86% had the right sign. So rev-vdW-DF2 missed our pass mark (0.2 eV and 25%, with differences under 50% off and 85% right in sign). RPBE met it. Trends between faces are barely tested. No measured case had a halogen, a precursor or a large ligand, or was on Mo or a silicide.", "That check is of clean faces. Among spectators only two values were checked, water's binding among O on Ru and CO's barrier to burning among O on Rh (with 0.44 of a layer, against the measured 0.5), and the mean absolute error was 0.18 eV (20% of the mean size) in rev-vdW-DF2, 0.33 (37%) in r²SCAN+rVV10, 0.18 (21%) in optB88-vdW and 0.27 (30%) in RPBE. These are too few for a pass.", "A lower arrangement may exist. A fragment that is no step's reactant has seldom had such a start.", "Of 161 random states and tops on covered faces, a search twice as long from another seed found one lower by over 0.1 eV for 29 (18%), by 1.12 eV at most, and only a higher one for 25. It found one for 1 of the 2 that had none.", "In 14 random cases with no spin in the narrower cells, VASP's r²SCAN+rVV10 gave the saddles' heights over their two ends within 0.008 eV of this program's on average (1.0% of their mean size), and 0.04 eV at worst."], "outcome": "The top is a saddle that was converged on DFT's forces, with a negative curvature along its mode. DFT relaxations from its two sides gave the structures before and after it. Those could stop at 0.05 eV/Å, so either may be a shelf and no true minimum.", "top_above_the_reactants_eV": {"covered": {"rev-vdW-DF2": 0.68, "r²SCAN+rVV10": 0.78, "optB88-vdW": 0.74, "RPBE": 1.24, "range": "0.56 eV, 65% of their mean size (0.10 eV without RPBE)"}, "clean": {"rev-vdW-DF2": 0.64, "r²SCAN+rVV10": 0.72, "optB88-vdW": 0.72, "RPBE": 1.11}}, "top_above_the_free_molecule_eV": {"covered": {"rev-vdW-DF2": 0.21, "r²SCAN+rVV10": 0.28, "optB88-vdW": 0.09, "RPBE": 1.48, "range": "1.39 eV, 270% of their mean size (0.19 eV without RPBE)", "signs": "agree"}, "clean": {"rev-vdW-DF2": 0.22, "r²SCAN+rVV10": 0.19, "optB88-vdW": 0.21, "RPBE": 1.51}}, "rise_of_the_top_from_the_clean_face_eV": {"rev-vdW-DF2": -0.01, "r²SCAN+rVV10": 0.09, "optB88-vdW": -0.12, "RPBE": -0.03, "range": "0.21 eV, of values near zero (0.21 eV without RPBE)", "signs": "differ"}, "rates": {"about": "By transition-state theory, at kT/h over the highest in free energy of the top and the two sides, with no tunnelling, diffusion or count of equivalent paths. Where two fragments meet, a constant is per site, and is to be multiplied by both coverages. The adsorbate's atoms vibrate harmonically on a rigid slab, with imaginary modes and those under 50 cm⁻¹ raised to that, which understates the entropy of what is loosely bound. They leave out the layer's own vibrations and the entropy of its arrangements. The products apart have no energy here, so no rise to them is counted.", "°C": [200, 300, 400], "forward": {"rev-vdW-DF2_zero_point_change_to_the_top_eV": -0.03, "rev-vdW-DF2_prefactor_over_the_top_at_300_°C_per_s": "2.3e+12", "log10_rate_constant_per_s": {"rev-vdW-DF2": [5.4, 6.6, 7.5], "r²SCAN+rVV10": [4.4, 5.8, 6.8], "optB88-vdW": [4.8, 6.1, 7.1], "RPBE": [-0.5, 1.8, 3.4], "range": [5.9, 4.8, 4.1], "range_without_RPBE": [1.0, 0.8, 0.7]}}, "from_the_gas": {"about": "Of an ideal gas that is trapped at every collision, and then either leaves or takes this step, on 15 sites a nm². It assumes a free way to where the path begins, which may be a ready hole in the layer, so the real chance may be orders of magnitude lower.", "collisions_per_site_and_s_at_10_Pa": [6200.0, 5600.0, 5200.0], "log10_chance_per_collision_if_the_way_in_is_free": {"rev-vdW-DF2": [-5.9, -5.3, -4.9], "r²SCAN+rVV10": [-6.6, -5.9, -5.4], "optB88-vdW": [-4.6, -4.2, -3.9], "RPBE": [-19.4, -16.4, -14.3], "range": [14.8, 12.2, 10.4], "range_without_RPBE": [2.0, 1.7, 1.5]}}}, "in_rev-vdW-DF2": {"apart": {"SiCl4*": "it lies clear of the slab", "Cl*": "Cl to 1 Ru"}, "along_the_path": {"before": {"eV_against_the_top_on_the_structures_mesh": -0.67, "parting_Si2–Cl3_Å": 2.04, "bonded": "it lies clear of the slab"}, "top": {"eV_against_the_top_on_the_structures_mesh": 0.0, "parting_Si2–Cl3_Å": 2.25, "bonded": "Cl to 1 Ru"}, "after": {"eV_against_the_top_on_the_structures_mesh": -1.51, "parting_Si2–Cl3_Å": 3.92, "bonded": "Si to 1 Ru; Cl to 1 Ru"}}, "at_the_top": {"bonds_to_the_slab_Å": {"Cl3–Ru(s)": [2.49]}, "own_bonds_Å": {"Cl1–Si2": 2.07, "Si2–Cl3": 2.25, "Si2–Cl4": 2.1, "Si2–Cl5": 2.07}, "bader_charge_e": -0.33, "bader_charges_e": {"Cl1": -0.71, "Si2": 2.45, "Cl3": -0.63, "Cl4": -0.72, "Cl5": -0.71}, "work_function_eV": {"the_layer_alone": 4.26, "with_it": 4.68}, "wavenumbers_cm-1": "117i 13 46 49 52 66 135 151 155 167 227 251 433 487 534", "to_the_nearest_spectators_Å": ["Cl1–H(l) 2.88", "Cl5–H(l) 2.88"], "structure_Å": "Cl1 0.00 0.00 4.43; Si2 1.17 -1.25 3.26; Cl3 2.30 0.36 2.17; Cl4 -0.04 -2.96 3.07; Cl5 2.73 -1.93 4.43; Ru(s) 2.30 0.36 -0.32; H(l) -1.88 -0.11 2.25; H(l) 3.26 -3.74 2.25"}}, "notes": ["On the clean face, the reactants are still whole on both sides of the saddle, so it only changes how they're bound. ", "In RPBE the reactant lies above the free molecule at this structure, so barriers and rates from that state mean little there."], "run_times": ["a search for a fragment's layers with the learned potential PET-MAD (124 atoms): 1,858 s on 16 vCPUs (AMD EPYC).", "anneals by molecular dynamics, and relaxations with a learned potential, and not DFT (84 atoms): 142 s on one shared H100.", "relaxations with a learned potential, and not DFT (84 atoms): 1 s on one shared H100.", "rev-vdW-DF2 relaxation of a slab in our DFT code, 5 runs (84 atoms): 88 to 119 s each on 16 vCPUs (AMD EPYC, Intel Xeon).", "rev-vdW-DF2 single point on a slab in our DFT code, with a search for lower electronic states, 3 runs (84 to 89 atoms): 30 to 403 s each on 16 vCPUs (AMD EPYC, Intel Xeon).", "a search for a fragment's poses with the learned potential PET-MAD (69 atoms): 514 s on 16 vCPUs (AMD EPYC).", "a search for a step's saddles with the learned potential PET-MAD, 2 runs (69 to 89 atoms): 1,446 to 2,285 s each on 16 vCPUs (AMD EPYC, Intel Xeon).", "a search for a fragment's poses among spectators with the learned potential PET-MAD (89 atoms): 220 s on 16 vCPUs (Intel Xeon).", "rev-vdW-DF2 search for a saddle and its ends in our DFT code, with the learned potential PET-MAD choosing the steps (89 atoms): 627 s on 16 vCPUs (Intel Xeon).", "r²SCAN+rVV10 single point on a slab in our DFT code, with a search for lower electronic states, 2 runs (84 to 89 atoms): 154 to 253 s each on 16 vCPUs (AMD EPYC, Intel Xeon).", "optB88-vdW single point on a slab in our DFT code, with a search for lower electronic states, 2 runs (84 to 89 atoms): 45 to 46 s each on 16 vCPUs (AMD EPYC, Intel Xeon).", "RPBE single point on a slab in our DFT code, with a search for lower electronic states, 2 runs (84 to 89 atoms): 32 to 41 s each on 16 vCPUs (AMD EPYC).", "rev-vdW-DF2 force constants of an adsorbate by finite differences in our DFT code (89 atoms): 422 s on 16 vCPUs (Intel Xeon)."]}